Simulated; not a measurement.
{"material": "amorphous Al₂O₃", "defect": "Ti in place of Al", "method": "These results are calculated by density functional theory, in the hybrid HSE06 unless a key names another functional. The film is modelled by 6 periodic cells, with no surface, which were chosen from 8 for a low energy and a wide gap. First the learned potential PET-MAD-S 1.6 quenched them from the melt at about 60 K/ps, with springs to keep hot anions from pairing. r²SCAN then aged each by keeping whichever of over 100 local disturbances lowered it, and r²SCAN+rVV10 relaxed it to zero stress. Plain r²SCAN then relaxed its atoms once more. Each site is a random Al atom of a cell. The film only relaxes about the defect, and isn't melted or annealed with it, so an impurity that was there during growth may be bonded otherwise. Our plane-wave PAW DFT code relaxed each charge at fixed volume and spin, first in r²SCAN (500 eV) from distorted starts and from the neighbouring charges' structures, and then in HSE06 (450 eV) from the best of those, at the k-point (¼, ¼, ¼), with Γ too for the band edges. Spin–orbit coupling and zero-point motion are left out. Charged cells have Kumagai and Oba's correction, and vertical levels that of Gake et al., both in our own code, with the film's dielectric constants from perturbation theory in r²SCAN, at Γ in one to three of its cells.", "known_error": "In our tests, mostly on vacancies, H and main-group guests in oxides and nitrides, a site's thermodynamic level in HSE06 moved by 0.05 eV in VASP at the same structures (root mean square), by 0.2 in a cell four times as large, and by 0.2 with 60% more starts, which moved a mean of six sites by 0.1. Most hardly moved, and a few by 1 eV or more. Those starts moved HSE06's vertical levels by 0.4 eV, and formation energies in both HSE06 and r²SCAN by 0.2, apart from two sites in Si₃N₄. Where we compared them, HSE06's gaps of such cells lay from about 1.5 eV under measured ones (SiO₂ and AlN) to about 1 over (Nb₂O₅), so whether a level near an edge is in a real film's gap isn't settled.", "check_against_measurements": "In HSE06, eleven vertical levels in amorphous oxides were 0.9 eV from measured absorption, photoemission and detrapping energies (root mean square), which misses our bar of 0.6, though an absorption also has the attraction that these leave out. The error in a change was 1.2 eV, against 2.1 for predicting none. HSE06's thermodynamic levels in two silicate glasses failed against redox potentials in melts: under 80% of pairs were in order, and changes were worse than predicting none. A melt compensates each charge and these cells don't, and the errors follow the defect's charge, by about 1 eV for each unit.", "definitions": "A level is the Fermi level at which two relaxed charges are equal in energy, whatever barrier lies between them. A vertical level keeps the atoms of its first charge, and has no attraction between electron and hole. Each method's edges are its own highest filled and lowest empty levels of the same cell with nothing added. They can be tail states, and they and the film's own traps can lie on the miscoordinated atoms that a fast quench leaves. U is the level at which a charge gains an electron less that at which it loses one. It is given only at sites where every carrier is on or beside the defect, and the spin on the Ti changes in both steps with no bond between anions made or broken, so its mean needn't be the difference of the mean levels. A carrier counts as spread if under about half of it lies in a sphere of 15 atoms' volume. So small a cell can't hold a shallow, hydrogen-like state. A state with no unpaired electron is spin-restricted. Each method has its own state of each charge, which is the lowest that it found, except that one with a spread carrier has to be 0.7 eV lower to count, and one with a carrier trapped elsewhere 0.5 eV. Charges that weren't tried can be lower, as the film itself can trap further carriers. A bond is any contact within 0.45 Å of the covalent radii's sum that no third atom bridges at over 80°. Formation energies have the Fermi level at the method's own valence edge, and exchange atoms with ω-Ti and fcc Al. They leave out what the glass itself gained, where undoing the defect shows a gain. If the Ti held all the change, its formal valence would be the charge plus 3. An atom's spin or share is that in its Voronoi cell.", "charges_tried": ["+1", "0", "−1"], "site": "6 of 6", "place_angstrom": [3.97, 9.02, 6.15], "bonds_of_the_Al_that_was_there_in_r2scan": "O at 1.76, O at 1.76, O at 1.81, O at 1.82 Å", "the_host_cells_atoms_by_number_of_bonds_in_r2scan": {"Al": {"4": 23, "5": 18, "6": 3}, "O": {"2": 2, "3": 60, "4": 4}}, "structure_before_relaxing_made_from_the_r2scan_host": {"lattice_angstrom": [[10.379, -0.126, -0.168], [-0.122, 10.994, 0.298], [-0.164, 0.294, 10.325]], "positions_angstrom": {"Al1": [9.37, 5.5, 9.98], "Al2": [4.65, 4.14, 8.92], "Al3": [6.24, 9.67, 0.53], "Al4": [5.31, 1.0, 8.33], "Al5": [2.15, 4.43, 6.67], "Al6": [9.16, 10.41, 7.39], "Al7": [10.15, 7.38, 1.06], "Al8": [6.72, 7.25, 6.27], "Al9": [5.57, 5.66, 3.26], "Al10": [0.75, 8.6, 6.04], "Al11": [1.83, 10.7, 7.97], "Al12": [3.55, 9.36, 9.43], "Al13": [1.16, 7.33, 8.89], "Al14": [2.05, 1.73, 5.33], "Al15": [7.47, 1.43, 6.8], "Al16": [10.28, 11.08, 3.56], "Al17": [8.65, 8.2, 3.78], "Al18": [3.04, 5.98, 4.01], "Al19": [3.95, 3.55, 1.84], "Al20": [4.0, 6.62, 7.93], "Al21": [2.92, 0.42, 2.65], "Al22": [7.67, 2.97, 0.29], "Al23": [0.22, 1.63, 0.87], "Al24": [8.01, 4.48, 5.14], "Al25": [8.55, 0.62, 9.44], "Al26": [1.61, 8.7, 3.57], "Al27": [1.1, 4.72, 2.21], "Al28": [7.91, 8.29, 9.04], "Al29": [9.87, 2.8, 3.22], "Al30": [7.86, 5.78, 2.03], "Al31": [0.35, 6.05, 4.68], "Al32": [4.38, 8.55, 2.34], "Al33": [7.7, 0.39, 2.15], "Al34": [0.78, 10.07, 10.88], "Al35": [10.03, 5.36, 7.37], "Al36": [4.69, 3.72, 5.64], "Al37": [6.99, 10.04, 4.84], "Al38": [2.98, 2.4, 10.17], "Al39": [5.11, 0.81, 4.88], "Al40": [5.52, 6.89, 0.17], "Al41": [7.06, 4.31, 7.69], "Al42": [6.58, 2.65, 3.2], "Al43": [0.52, 2.28, 8.1], "O44": [4.55, 5.19, 4.71], "O45": [7.18, 8.22, 4.81], "O46": [6.41, 8.48, 9.95], "O47": [0.77, 9.97, 4.61], "O48": [6.97, 5.53, 6.29], "O49": [1.69, 1.3, 7.05], "O50": [0.57, 3.09, 1.83], "O51": [8.92, 2.34, 10.09], "O52": [8.6, 4.95, 8.4], "O53": [5.81, 9.51, 2.21], "O54": [10.44, 4.52, 3.46], "O55": [5.61, 1.06, 6.58], "O56": [8.2, 3.13, 3.87], "O57": [7.76, 3.13, 6.46], "O58": [5.17, 9.98, 5.28], "O59": [2.89, 7.78, 8.69], "O60": [2.81, 4.63, 2.67], "O61": [3.76, 3.77, 0.11], "O62": [8.71, 7.18, 10.12], "O63": [7.9, 10.87, 6.22], "O64": [0.64, 3.85, 7.33], "O65": [8.39, 4.48, 0.94], "O66": [7.63, 10.67, 0.83], "O67": [3.2, 5.08, 7.87], "O68": [5.5, 3.97, 2.48], "O69": [1.29, 2.3, 9.73], "O70": [0.74, 8.18, -0.24], "O71": [4.92, 7.58, 6.72], "O72": [1.93, 5.6, 5.42], "O73": [5.42, 2.56, 4.56], "O74": [4.33, 7.06, 3.25], "O75": [9.32, 1.2, 2.35], "O76": [6.41, 3.8, 9.38], "O77": [3.05, 9.62, 2.83], "O78": [6.94, 1.99, 1.59], "O79": [3.31, 0.85, 4.36], "O80": [7.06, 1.18, 8.53], "O81": [4.19, 8.06, 0.6], "O82": [9.46, 1.14, 7.66], "O83": [2.98, 3.16, 5.77], "O84": [8.5, 10.0, 3.59], "O85": [2.47, 8.45, 5.41], "O86": [6.21, 6.28, 1.62], "O87": [0.34, 5.85, 1.19], "O88": [2.14, 10.47, 9.74], "O89": [10.05, 7.63, 4.68], "O90": [1.61, 6.89, 3.4], "O91": [10.93, 8.78, 1.91], "O92": [3.58, 1.74, 1.61], "O93": [5.32, 3.91, 7.24], "O94": [10.02, 11.2, 10.48], "O95": [4.12, 2.17, 8.88], "O96": [3.39, 10.0, 7.56], "O97": [0.5, 5.73, 9.14], "O98": [4.87, 10.58, 9.69], "O99": [1.16, 11.48, 2.37], "O100": [6.63, 0.63, 3.67], "O101": [5.1, 6.08, 9.18], "O102": [7.79, 7.94, 7.4], "O103": [0.53, 7.24, 7.24], "O104": [0.4, 9.88, 7.29], "O105": [7.31, 5.49, 3.72], "O106": [0.53, 1.77, 4.43], "O107": [8.49, 9.93, 8.92], "O108": [8.81, 7.24, 2.33], "O109": [9.52, 5.26, 5.68], "Ti110": [3.97, 9.02, 6.15]}}, "gap_in_hse06_ev": 5.28, "gap_in_r2scan_ev": 4.16, "levels": [{"charges": "+1/0", "above_valence_edge_in_hse06_ev": 3.13, "below_conduction_edge_in_hse06_ev": 2.15, "above_valence_edge_in_r2scan_ev": 2.59}, {"charges": "0/−1", "above_valence_edge_in_hse06_ev": 5.19, "below_conduction_edge_in_hse06_ev": 0.09, "above_valence_edge_in_r2scan_ev": 4.21}], "vertical_levels": [{"from_charge": "+1", "to_charge": "0", "above_valence_edge_in_hse06_ev": 4.68, "below_conduction_edge_in_hse06_ev": 0.6}, {"from_charge": "0", "to_charge": "+1", "above_valence_edge_in_hse06_ev": 1.62, "below_conduction_edge_in_hse06_ev": 3.65}, {"from_charge": "−1", "to_charge": "0", "above_valence_edge_in_hse06_ev": 3.25, "below_conduction_edge_in_hse06_ev": 2.02}], "u_by_charge_in_hse06_ev": {"0": 2.06}, "states_in_hse06": [{"charge": "+1", "unpaired_electrons": 0, "lowest_of_the_charges_tried_at_fermi_levels": "below 3.13 eV", "formation_energy_in_r2scan_ev": -1.48, "correction_included_in_hse06_ev": 0.34, "bonds_of_the_added_Ti": "O at 1.76, O at 1.81, O at 1.84, O at 1.87 Å", "unpaired_electrons_tried_in_either_method": [0], "starts": {"HSE06": 1, "r²SCAN": 7}, "largest_force_ev_per_angstrom": 0.02}, {"charge": "0", "unpaired_electrons": 1, "carriers": "on or beside the defect", "lowest_of_the_charges_tried_at_fermi_levels": "above 3.13 eV and below 5.19 eV", "formation_energy_in_r2scan_ev": 1.12, "bonds_of_the_added_Ti": "O at 1.86, O at 1.89, O at 1.98, O at 1.99 Å", "atoms_with_most_spin": [{"atom": "Ti110", "spin": 0.9}], "unpaired_electrons_tried_in_either_method": [1], "starts": {"HSE06": 1, "r²SCAN": 8}, "largest_force_ev_per_angstrom": 0.021, "relaxed_positions_of_atoms_that_moved_over_0.15_angstrom": {"O85": [2.33, 8.35, 5.4]}}, {"charge": "−1", "unpaired_electrons": 2, "carriers": "on or beside the defect", "lowest_of_the_charges_tried_at_fermi_levels": "above 5.19 eV", "formation_energy_in_r2scan_ev": 5.33, "correction_included_in_hse06_ev": 0.09, "bonds_of_the_added_Ti": "O at 1.95, O at 1.96, O at 2.06, O at 2.15 Å", "atoms_with_most_spin": [{"atom": "Ti110", "spin": 1.42}, {"atom": "Al11", "spin": 0.15, "from_the_added_atom_angstrom": 3.0, "bonds": "O at 1.75, O at 1.82, O at 1.84, O at 1.84 Å"}], "other_minima": [{"uncorrected_energy_over_this_in_hse06_ev": 0.63, "unpaired_electrons": 0}], "unpaired_electrons_tried_in_either_method": [0, 2], "starts": {"HSE06": 3, "r²SCAN": 12}, "largest_force_ev_per_angstrom": 0.02, "relaxed_positions_of_atoms_that_moved_over_0.15_angstrom": {"Al4": [5.15, 0.81, 8.28], "Al12": [3.59, 9.46, 9.56], "O53": [5.84, 9.39, 2.3], "O58": [5.29, 10.07, 5.27], "O59": [2.9, 7.92, 8.6], "O80": [6.97, 1.04, 8.53], "O85": [2.35, 8.23, 5.24], "O90": [1.56, 6.78, 3.31], "O96": [3.75, 10.39, 7.89], "O98": [4.81, 10.7, 10.04], "Ti110": [3.84, 9.12, 6.16]}}]}